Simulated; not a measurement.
{"formula": "Gd2(CN2)NCl", "space_group": "Cmmm", "property": "relaxed structure and formation energy", "method": {"name": "r²SCAN", "program": "dft", "known_error": "On compounds other than oxides and halides in our tests, it missed measured formation enthalpies by 0.06 eV per atom and volumes by 1.6% on average. Its competing phases and elements may have used any of our builds. Put on one zero, their energies agreed within 0.13 meV per atom in nine of ten, but about one magnetic run in fifty ended in another state."}, "notes": ["A learned potential took the relaxation's first steps, and DFT finished it. No distortion of lower symmetry was looked for, except any that an order of spins or orbitals brings, so the crystal may be unstable against one.", "The hull is built from a list of measured and predicted phases of these elements, in the same method. Most of those were relaxed by a learned potential and then loosely by DFT, which in a few left the potential's cell as it was.", "A label such as Gd1 counts that element's sites, in the structure's order.", "Our list of phases has no other structure of this formula, so none was compared.", "Its gap is called direct or indirect in the zone of the magnetic cell, which is twice as large as the crystal's primitive cell and folds its bands.", "The gap in r²SCAN is typically 20 to 30% too narrow, by our tests.", "r²SCAN can choose the wrong magnetic order, or give one to a crystal that really has none."], "caution": "Some of these results are doubtful; see the notes after them.", "values": {"formation_energy_eV_per_atom": -1.541, "energy_above_hull_meV_per_atom": 0, "cohesive_energy_eV_per_atom": 6.02, "band_gap_eV": 2.16, "gap_is_direct": true, "least_direct_gap_eV": 2.16, "density_g_per_cm3": 5.95, "volume_Å3_per_atom": 16.12, "magnetic_order": "antiferromagnetic", "kind_of_order_is_decided_in_this_method": false, "net_moment_μB_per_formula_unit": 0.0, "dimensions_of_bonding": 3, "is_polar": false, "nearest_neighbours_Å": {"C–N": 1.22, "Gd–N": 2.23, "Gd–Cl": 3.16}, "neighbours": {"Gd1": "4 N (2 at 2.23 and 2 at 2.53 Å, the nearest two 114° apart) and 4 Cl at 3.16 Å", "Gd2": "6 N (2 at 2.27 and 4 at 2.50 Å) and 1 Cl at 3.18 Å", "C": "2 N at 1.22 Å (180° apart)", "N1": "4 Gd (2 at 2.23 and 2 at 2.27 Å)", "N2": "1 C at 1.22 Å and 3 Gd (2 at 2.50 and 1 at 2.53 Å)", "Cl": "5 Gd (4 at 3.16 and 1 at 3.18 Å)"}, "shortest_distances_of_other_pairs_Å": {"Gd–C": 3.29, "Gd–Gd": 3.5}, "lowest_mixture_of_other_formulas": [{"formula": "Gd2(CN2)3", "space_group": "C2/m", "share_of_atoms": 0.524, "formation_energy_eV_per_atom": -0.894, "structure_is_by_analogy": true}, {"formula": "Gd2NCl3", "space_group": "Pbcn", "share_of_atoms": 0.286, "formation_energy_eV_per_atom": -2.424, "structure_is_from": "the Materials Project"}, {"formula": "GdN", "space_group": "Fm-3m", "share_of_atoms": 0.191, "formation_energy_eV_per_atom": -1.779, "structure_is_from": "the Materials Project"}], "energy_above_that_mixture_meV_per_atom": -42}, "structure": {"cell": {"a": 9.221, "b": 13.072, "c": 3.744}, "sites": [["Gd", "4g", 0.2136, 0, 0], ["Gd", "4j", 0, 0.366, 0.5], ["C", "4e", 0.25, 0.25, 0], ["N", "4h", 0.3442, 0, 0.5], ["N", "8p", 0.17, 0.3246, 0], ["Cl", "4j", 0, 0.1229, 0.5]], "relaxed_in": "r²SCAN", "before_relaxation": {"source": "a calculated one, made by putting other elements into a structure from the Materials Project or the Crystallography Open Database and relaxing it with the learned potential PET-OMat", "space_group": "Cmmm", "cell": {"a": 9.275, "b": 13.167, "c": 3.763}, "sites": [["Gd", "4g", 0.2147, 0, 0], ["Gd", "4j", 0, 0.3668, 0.5], ["C", "4e", 0.25, 0.25, 0], ["N", "4h", 0.3456, 0, 0.5], ["N", "8p", 0.1706, 0.3251, 0], ["Cl", "4j", 0, 0.1222, 0.5]]}}, "notes_on_the_results": {"notes": ["Through its 4 N and 4 Cl, Gd1 shares faces with 3 Gd, edges with 6 Gd, and corners with 4 Gd. Through its 6 N and 1 Cl, Gd2 shares edges with 7 Gd, and corners with 4 Gd. That count leaves out C.", "The formation energy is relative to ferromagnetic hcp Gd, graphite, N₂ molecules and Cl₂ molecules.", "The relaxed crystal is itself among the listed phases, one built by analogy with a form of Ce₂CN₃Cl.", "The magnetic order is undecided, since the lowest states are too close to rank with confidence."]}, "run_times": {"relaxation_and_ground_state": ["r²SCAN single point, 15 runs (spin-polarised): from 12 s (14 atoms, 40 k-points, light settings) to 33 s (28 atoms, 24 k-points, light settings) on 4 vCPUs (Intel Xeon), summing to 5.3 min.", "r²SCAN single point, 18 runs (spin-polarised): from 7 s (28 atoms, 32 k-points, light settings) to 44 s (28 atoms, 96 k-points) on 16 vCPUs, summing to 4.0 min.", "r²SCAN relaxation (14 atoms, 40 k-points, spin-polarised, 6 steps): 16 s on 16 vCPUs (Intel Xeon).", "r²SCAN single point with band energies, 2 runs (28 atoms, 96 k-points, spin-polarised): 28 s (bands at 4 k-points) and 95 s (bands at 53 k-points) on 16 vCPUs (Intel Xeon).", "Together these used 2.0 vCPU-hours."]}}